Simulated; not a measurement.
{"material": "amorphous Sn₆₉W₁₆Zn₁₅ oxide", "nominal_atomic_percent": {"O": 66.78, "Sn": 22.92, "W": 5.32, "Zn": 4.98}, "how_its_cells_were_made": "The learned potential PET-MAD-S 1.6 cooled 6 melts of about 100 atoms (starting temperature 3300 to 3600 K) at 73 to 79 K/ps, with its pressure corrected to DFT's, to 45% of their starting temperature, and then to 300 K in a few ps. VASP, in r²SCAN+rVV10 without spin, then relaxed each glass's atoms and volume at 0 K. Springs kept the hot anions from pairing. So fast a quench leaves more disorder than a real glass has, and the composition may really crystallise or unmix.", "cell": "Number 6 of 6. One cell's values scatter about the glass's.", "atoms_in_the_cell": {"O": 69, "Sn": 23, "W": 6, "Zn": 5}, "structure": {"method": "A learned potential's quench, last relaxed in r²SCAN+rVV10 by our DFT code.", "cubic_cell_side_angstrom": 10.959, "positions_angstrom": {"O": [[9.78, 1.22, 4.03], [1.55, 1.26, 3.83], [5.88, 5.01, 3.57], [8.6, 1.31, 1.64], [6.04, 1.68, 7.94], [1.71, 2.41, 6.41], [3.74, 0.08, 8.12], [9.48, 4.07, 9.5], [8.98, 1.35, 7.79], [9.35, 9.46, 2.23], [6.99, 4.65, 8.69], [8.56, 6.89, 2.29], [5.93, 10.09, 5.79], [2.32, 8.86, 2.19], [7.3, 8.74, 0.7], [0.47, 9.63, 3.83], [4.68, 4.37, 1.29], [1.71, 3.35, 9.61], [6.54, 0.66, 0.08], [7.0, 1.42, 5.16], [4.01, 4.83, 9.53], [4.74, 2.38, 10.08], [10.93, 2.49, 0.5], [2.58, 6.0, 7.61], [9.11, 6.28, 7.13], [2.83, 8.16, 10.22], [1.45, 5.84, 4.9], [0.12, 8.91, 10.82], [7.23, 3.43, 0.22], [7.12, 7.95, 7.45], [2.99, 10.71, 10.74], [0.13, 4.42, 2.89], [3.66, 5.98, 3.19], [8.4, 3.83, 2.92], [8.23, 3.89, 6.28], [4.35, 10.25, 2.66], [2.7, 2.05, 1.08], [0.16, 4.39, 7.44], [6.07, 7.63, 2.91], [6.85, 10.3, 8.62], [5.44, 4.67, 6.6], [1.9, 4.9, 0.93], [1.26, 8.49, 8.02], [5.75, 6.88, 9.45], [3.54, 4.02, 5.02], [0.59, 0.05, 1.54], [3.91, 6.92, 5.54], [7.22, 10.17, 3.24], [3.72, 2.97, 7.55], [4.4, 7.19, 1.01], [6.78, 5.87, 0.88], [5.19, 9.5, 10.34], [6.36, 6.68, 5.45], [9.58, 9.05, 8.3], [0.22, 6.95, 2.35], [0.6, 6.06, 9.7], [8.81, 10.26, 6.11], [10.5, 3.3, 5.16], [10.93, 7.5, 6.06], [3.98, 8.3, 7.73], [0.94, 0.26, 9.15], [8.63, 8.35, 4.49], [0.22, 0.29, 6.19], [3.87, 0.7, 4.79], [2.77, 9.21, 5.42], [9.3, 5.8, 4.45], [5.96, 1.85, 2.63], [9.6, 5.17, 0.79], [8.54, 7.11, 9.85]], "Sn": [[8.04, 5.18, 10.37], [7.29, 5.55, 6.84], [5.34, 3.52, 8.48], [10.58, 7.7, 9.4], [6.93, 8.47, 9.56], [1.99, 7.58, 6.27], [2.43, 9.78, 8.96], [3.3, 3.59, 0.08], [3.81, 6.81, 9.14], [10.61, 5.42, 5.84], [2.07, 4.03, 7.73], [5.4, 8.28, 6.31], [0.3, 8.94, 1.82], [5.24, 0.43, 9.47], [3.84, 9.18, 0.89], [5.68, 0.3, 4.01], [2.51, 10.3, 3.78], [9.01, 8.24, 6.5], [1.37, 1.05, 0.03], [9.46, 10.19, 4.15], [1.71, 5.75, 2.82], [7.37, 0.48, 6.94], [0.19, 4.35, 10.66]], "W": [[0.51, 1.74, 5.22], [7.05, 1.94, 1.18], [9.47, 5.25, 2.72], [7.62, 8.47, 2.43], [5.32, 5.93, 1.91], [4.65, 5.32, 4.93]], "Zn": [[9.3, 3.23, 7.81], [8.34, 2.79, 4.66], [10.45, 1.57, 2.15], [10.31, 10.92, 8.03], [3.57, 1.31, 6.56]]}}, "density": {"method": "The volume that VASP's r²SCAN+rVV10 gave after the learned potential's quench.", "known_error": "It was 4% from the measured density (root mean square) in 45 oxide glasses and dense films.", "g_per_cm3": 6.64}, "thermal_conductivity": {"method": "Calculated by the harmonic theory of Allen and Feldman, in r²SCAN+rVV10 without spin, by our plane-wave PAW DFT code. That relaxed the cell's atoms again at its volume, to 0.003 eV/Å, and found its force constants by perturbation theory, at 500 eV and Γ. They were interpolated to 4×4×4 wavevectors, with the long-ranged forces of the Born charges. A mode's diffusivity sums its couplings to the others by the heat flux, and we gave that sum's delta function a Gaussian's standard deviation of 1 meV, which is four spacings of the lower half of the modes. The modes have Bose–Einstein statistics, and the structure is frozen at every temperature. Anharmonicity, the long free paths of sound waves, any electrons' heat and a film's interfaces are left out.", "known_error": "It usually reads low, and it failed its check on films. For about 55 bulk oxide glasses at room temperature, it gave a median 0.8 of the measured value, and 0.65 to 1.1 for eight in ten. About a quarter of those were measured as diffusivities, which we multiplied by our own heat capacities. For 19 oxide and nitride films the median was 0.8 too, but that range was 0.5 to 1.6, and it predicted the changes between one laboratory's films no better than assuming none. In–Zn and In–Ga–Zn oxides read 0.45 to 0.75, and no oxide of Hf or Zr could be checked. Other temperatures are nearly unchecked, and the cold values can be much lower still, as Si₃N₄'s was at 100 K.", "cautions": ["Some of these results are doubtful; see the notes after them."], "at_300_k_w_per_m_k": 0.773, "along_x_y_and_z_at_300_k_w_per_m_k": [0.784, 0.775, 0.76], "by_temperature_w_per_m_k": {"100 K": 0.428, "150 K": 0.568, "200 K": 0.662, "250 K": 0.727, "300 K": 0.773, "400 K": 0.83, "500 K": 0.862, "600 K": 0.881}, "notes_on_the_results": {"cautions": ["In this cell, the Bragg reflections are near or over our limit for a glass, so there may be some crystalline order."]}}, "dielectric_response": {"method": "Perturbation theory in r²SCAN+rVV10 by our DFT code, on a shifted 2×2×2 mesh, with the ions' part from the harmonic modes at Γ. One soft mode can dominate that part in a cell.", "known_error": "These weren't themselves checked against measurements. In 356 oxide cells both constants were a median 2% above those of a method in VASP, whose static constant erred by about 25% against measured oxides. That one was 1.6 to 1.8 times too high for five of nine films with much La or Zr, and only 0.4 to 0.6 of the four highest measured constants, those of Nb₂O₅, SrTa₂O₆, LaLuO₃ and a bismuth borate.", "electronic_dielectric_constant": 4.34, "static_dielectric_constant": 15.0, "mean_born_charges_e": {"O": -2.1, "Sn": 4.26, "W": 5.81, "Zn": 2.35}}, "run_times": ["r²SCAN+rVV10 relaxation, perturbation theory with a field and Allen–Feldman sums in our DFT code (103 atoms): 591 s on 16 vCPUs (AMD EPYC)."]}